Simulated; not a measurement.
{"molecule": "FeF2(CO)2", "what": "How dicarbonyldifluoroiron ionises, takes up an electron and breaks into ions, in the gas", "formula": "C2F2FeO2", "ligands": {"CO": "carbonyl"}, "about": "Each species is calculated as one molecule in vacuum, in its lowest form found. Molecules are chosen to fill series, and some have never been made.", "series": ["The ions of Fe(CO)2X2, in the gas", "The ions of FeFₙ(CO)2, in the gas", "The ions of FeF2(CO)ₙ, in the gas", "Ions by the loss of X from Fe(CO)2X2, in the gas", "Ions by the loss of F from FeF2(CO)ₙ, in the gas", "Ions by the loss of CO from Fe(CO)2X2, in the gas", "Ions by the loss of CO from FeFₙ(CO)2, in the gas", "Ions by the loss of CO from FeF2(CO)ₙ, in the gas"], "method": {"program": "PySCF 2.15.1, with density fitting. Our own code converges most of its orbitals, by direct minimisation, moves the atoms, and does some of its sums in a faster order.", "structures": "Relaxed in ωB97X-D3(BJ) and def2-TZVP (def2-SVP on C and H past 12 atoms), with core potentials beyond Kr, and with diffuse s and p functions for an anion. Differences of its forces gave the harmonic vibrations. Hirshfeld's charges and spins rest on spherical, spin-restricted Hartree–Fock atoms in their ground configurations, with fractional fillings.", "search": "A neutral's shapes, conformers and spins were searched with the learned potential OrbMol-v2, and then with DFT. Each ion was relaxed in its likely spins, first in def2-SVP, from the neutral's structure, from forms that the potential proposed and, with up to 8 atoms, from stretched and bent ones. It's the lowest form that any start reached, even if its bonds changed. Other isomers weren't searched for, and may lie lower. For FeF2(CO), a low form with other bonds that the search had passed over was then tried in ωB97M-V. Whatever its spin, such a further form is given only if, with the shared terms, it's over 0.05 eV below the first in ωB97M-V, and below it in another functional too.", "energies": "Differences of single points on those structures, with all electrons and scalar relativity (X2C), in x2c-TZVPPall with diffuse s, p and d functions (on H, x2c-TZVPall with a diffuse s). Each electronic state is the lowest found in ωB97X-D3(BJ), and the other methods start from it. Open shells are unrestricted, and so is a singlet where that was found to lower it. The main method is ωB97M-V, whose VV10 term is added after convergence, and B2GP-PLYP is a double hybrid. Each species has the spin that is lowest in ωB97M-V, unless all three other functionals put another lower. PBE0, and r²SCAN more so, tend to spread a hole or an extra electron too widely, which makes such ions too stable. An anion counts only if it holds its electron, in ωB97M-V and at its own structure, since the energy of one that doesn't depends on the basis.", "CCSD(T)": "On BHandHLYP's determinant of the same state, in x2c-QZVPPall with diffuse s to f functions (on H, x2c-TZVPPall with diffuse s and p). The empty orbitals are cut to the natural ones with fillings over about 10⁻⁴, and MP2 adds the rest. The valence is correlated, with the outer core of groups 1 to 12 and the filled d shell of groups 13 and 14. It isn't extrapolated to a complete basis.", "shared_terms": "Every method's value includes the same spin–orbit shift, from two-component X2C with Boettger's screening, in a split-valence basis, with 30% exact and 70% non-collinear Slater exchange, whose spin part is scaled where a transition metal's spin would otherwise change. In tests that scaling itself lowered a state by up to 0.14 eV (2% of an ionisation energy), and which states had it isn't recorded. The shift can also miss much of a degenerate level's lowering, which matters most in small radicals of heavy metals. Adiabatic values and thresholds are for 0 K, with the same unscaled zero-point energies. Vertical ones have none. An affinity is positive where the anion lies below the neutral.", "neutrals_whose_search_was_refined_in_PBE0-D3(BJ)_in_dft": ["CO"]}, "checks_against_measurements": ["On 24 measured vertical ionisation energies of transition metals' compounds (d⁰ and d¹⁰ halides and oxides, metallocenes and two carbonyls), ωB97M-V is off by a mean of 0.22 eV (2.3%), which passes the limit of 5% that was set beforehand, as do its trends. It had no case like this one, so this counts as unchecked.", "On 23 measured adiabatic ionisation energies of transition metals' compounds (small oxides, carbonyls, Cp compounds and three monofluorides), ωB97M-V is off by a mean of 0.22 eV (2.9%), which passes the limit of 5% that was set beforehand, as do its trends. It had no case like this one, so this counts as unchecked.", "On 36 measured adiabatic electron affinities of transition metals' compounds (mostly oxides and carbonyls, with only two halides), ωB97M-V is off by a mean of 0.20 eV (9.8%), which passes the limit of 12% that was set beforehand, as do its trends. It had no case like this one, so this counts as unchecked.", "On 14 measured vertical detachment energies (two thirds of them of metal halides' closed-shell anions), ωB97M-V is off by a mean of 0.13 eV (2.7%), but that is too few to judge. It gave no value for 1 more. Its mean signed error is -2.0%, and its largest is 0.22 eV. Its differences between related molecules are 17% off, and 5 of the 5 that are clearly not zero have the right sign. The other methods' mean errors are PBE0-D3(BJ) 11.1% on 14, r²SCAN-D4 15.0% on 14, B2GP-PLYP-D3(BJ) 5.4% on 14, CCSD(T) 1.2% on 14.", "On 16 measured thresholds of dissociative ionisation (of halomethanes, three hydrides and three carbonyls), ωB97M-V is off by a mean of 0.25 eV (2.1%), which passes the limit of 3% that was set beforehand, as do its trends. It had no case like this one, so this counts as unchecked.", "Vertical affinities and the other thresholds have no check of their own."], "check_of_the_search": "120 of these molecules, of up to 25 atoms, were drawn at random and calculated again from other starts, with twice the search. Of 63 main-group ones, 59 kept their ionisation energies and adiabatic affinity within 0.05 eV (about 0.5% of an ionisation energy), and in 1 a value changed by over 0.2 eV or only one search found the ion. Of 57 with a transition metal, 54 kept their ionisation energies and adiabatic affinity within 0.05 eV (about 0.5% of an ionisation energy), and in none a value changed by over 0.2 eV or only one search found the ion.", "check_in_a_second_code": "Psi4 1.11 repeated ωB97M-V's single points for 56 small molecules drawn at random, from its own first guess and with no search for the electronic state. Of 99 adiabatic ionisation energies and affinities, 88 agree within 0.02 eV (about 0.2% of an ionisation energy, or 1% of an affinity), and 9 differ by over 0.1 eV. In 8 of those Psi4's total energies are the higher, as they would be if it stopped in a higher state. The median difference is 0.3 meV. ", "doubts": ["Some of these results are doubtful; see the notes after them."], "ionisation": {"vertical_ionisation_energy": {"eV": {"ωB97M-V": 9.52, "PBE0-D3(BJ)": 9.38, "r²SCAN-D4": 9.24, "B2GP-PLYP-D3(BJ)": 9.41, "CCSD(T)": 9.23}, "agreement": "They agree on its sign, and span 0.29 eV (3% of ωB97M-V's).", "of_which_eV": {"spin–orbit": 0.0}}, "adiabatic_ionisation_energy": {"eV": {"ωB97M-V": 9.25, "PBE0-D3(BJ)": 9.12, "r²SCAN-D4": 9.01, "B2GP-PLYP-D3(BJ)": 9.17, "CCSD(T)": 8.98}, "agreement": "They agree on its sign, and span 0.27 eV (3% of ωB97M-V's).", "of_which_eV": {"zero-point": 0.04, "spin–orbit": 0.0}}, "the_ion's_relaxation_from_the_neutral's_structure_in_ωB97M-V_eV": -0.31, "the_orbital_that_is_emptied_in_ωB97M-V": {"percent_on": {"Fe 3d": 88, "C 2p": 5}, "rms_radius_Å": 1.1, "without_that_electron_it_is_a": "sextet"}}, "attachment": {"vertical_electron_affinity": {"eV": {"ωB97M-V": 0.58, "PBE0-D3(BJ)": 0.9, "r²SCAN-D4": 1.24, "B2GP-PLYP-D3(BJ)": 0.33, "CCSD(T)": 0.42}, "agreement": "They agree on its sign, and span 0.91 eV (157% of ωB97M-V's).", "of_which_eV": {"spin–orbit": 0.0}}, "adiabatic_electron_affinity": {"eV": {"ωB97M-V": 1.65, "PBE0-D3(BJ)": 2.03, "r²SCAN-D4": 2.51, "B2GP-PLYP-D3(BJ)": 1.6, "CCSD(T)": 1.81}, "agreement": "They agree on its sign, and span 0.91 eV (55% of ωB97M-V's).", "of_which_eV": {"zero-point": 0.0, "spin–orbit": 0.0}}, "anion's_vertical_detachment_energy": {"eV": {"ωB97M-V": 2.57, "PBE0-D3(BJ)": 2.75, "r²SCAN-D4": 2.88, "B2GP-PLYP-D3(BJ)": 2.45, "CCSD(T)": 2.59}, "agreement": "They agree on its sign, and span 0.43 eV (17% of ωB97M-V's).", "of_which_eV": {"spin–orbit": 0.0}}, "the_ion's_relaxation_from_the_neutral's_structure_in_ωB97M-V_eV": -1.06, "the_extra_electron's_orbital_in_the_relaxed_anion_in_ωB97M-V": {"percent_on": {"Fe 3d": 39, "C 2p": 32, "O 2p": 17, "F 2p": 7, "beyond the free atoms' filled and partly filled shells": 4}, "rms_radius_Å": 1.7, "without_that_electron_it_is_a": "quintet"}}, "breaking": {"a_threshold_is": "The least energy that an electron has to bring, for two parts at rest in their lowest forms. An ion can appear later than that, since no barrier or rate of breaking is calculated, and attachment happens only at the molecule's resonances, which aren't calculated either. A negative threshold means that the step gives out energy. To break a bond into neutrals or an ion pair, an electron usually has to excite the molecule first, which can take several eV more than the energy given. Only the breaks that are listed were calculated, and another, such as one within a ligand or the loss of H2 or HX, may need less.", "breaks": [{"parts": [{"species": "FeF(CO)2", "name": "dicarbonylfluoroiron", "spins": {"FeF(CO)2": "quartet", "FeF(CO)2⁺": "quintet", "FeF(CO)2⁻": "triplet"}, "in_ωB97M-V_eV": {"adiabatic ionisation energy": 7.47, "adiabatic electron affinity": 1.64}}, {"species": "F", "name": "fluorine atom", "spins": {"F": "doublet", "F⁺": "triplet", "F⁻": "singlet"}, "in_ωB97M-V_eV": {"adiabatic ionisation energy": 17.43, "adiabatic electron affinity": 3.34}}], "thresholds": [{"bond dissociation energy at 0 K": "FeF2(CO)2 → FeF(CO)2 + F", "eV": {"ωB97M-V": 4.7, "PBE0-D3(BJ)": 4.34, "r²SCAN-D4": 4.19, "B2GP-PLYP-D3(BJ)": 4.76, "CCSD(T)": 4.8}, "agreement": "They agree on its sign, and span 0.61 eV (13% of ωB97M-V's).", "of_which_eV": {"zero-point": -0.03, "spin–orbit": 0.0}}, {"dissociative ionisation": "e⁻ + FeF2(CO)2 → FeF(CO)2⁺ + F + 2 e⁻", "eV": {"ωB97M-V": 12.17, "PBE0-D3(BJ)": 12.06, "r²SCAN-D4": 12.37, "B2GP-PLYP-D3(BJ)": 12.1, "CCSD(T)": 12.26}, "agreement": "They agree on its sign, and span 0.31 eV (3% of ωB97M-V's).", "of_which_eV": {"zero-point": -0.02, "spin–orbit": 0.0}, "dissociation_energy_of_FeF2(CO)2⁺_into_these_in_ωB97M-V_eV": 2.92}, {"dissociative ionisation": "e⁻ + FeF2(CO)2 → FeF(CO)2 + F⁺ + 2 e⁻", "eV": {"ωB97M-V": 22.13, "PBE0-D3(BJ)": 21.77, "r²SCAN-D4": 21.71, "B2GP-PLYP-D3(BJ)": 22.13, "CCSD(T)": 22.12}, "agreement": "They agree on its sign, and span 0.42 eV (2% of ωB97M-V's).", "of_which_eV": {"zero-point": -0.03, "spin–orbit": 0.0}, "dissociation_energy_of_FeF2(CO)2⁺_into_these_in_ωB97M-V_eV": 12.88}, {"dissociative attachment": "e⁻ + FeF2(CO)2 → FeF(CO)2⁻ + F", "eV": {"ωB97M-V": 3.06, "PBE0-D3(BJ)": 2.47, "r²SCAN-D4": 1.87, "B2GP-PLYP-D3(BJ)": 3.0, "CCSD(T)": 2.77}, "agreement": "They agree on its sign, and span 1.19 eV (39% of ωB97M-V's).", "of_which_eV": {"zero-point": -0.02, "spin–orbit": 0.0}, "dissociation_energy_of_FeF2(CO)2⁻_into_these_in_ωB97M-V_eV": 4.71}, {"dissociative attachment": "e⁻ + FeF2(CO)2 → FeF(CO)2 + F⁻", "eV": {"ωB97M-V": 1.37, "PBE0-D3(BJ)": 1.12, "r²SCAN-D4": 0.9, "B2GP-PLYP-D3(BJ)": 1.41, "CCSD(T)": 1.45}, "agreement": "They agree on its sign, and span 0.55 eV (40% of ωB97M-V's).", "of_which_eV": {"zero-point": -0.03, "spin–orbit": 0.0}, "dissociation_energy_of_FeF2(CO)2⁻_into_these_in_ωB97M-V_eV": 3.01}, {"ion pair": "e⁻ + FeF2(CO)2 → FeF(CO)2⁺ + F⁻ + e⁻", "eV": {"ωB97M-V": 8.84, "PBE0-D3(BJ)": 8.84, "r²SCAN-D4": 9.08, "B2GP-PLYP-D3(BJ)": 8.75, "CCSD(T)": 8.91}, "agreement": "They agree on its sign, and span 0.33 eV (4% of ωB97M-V's).", "of_which_eV": {"zero-point": -0.02, "spin–orbit": 0.0}}]}, {"parts": [{"species": "FeF2(CO)", "name": "carbonyldifluoroiron", "spins": {"FeF2(CO)": "quintet", "FeF2(CO)⁺": "sextet", "FeF2(CO)⁻": "quartet"}, "in_ωB97M-V_eV": {"adiabatic ionisation energy": 9.98, "adiabatic electron affinity": 1.49}}, {"species": "CO", "name": "carbon monoxide", "spins": {"CO": "singlet", "CO⁺": "doublet"}, "in_ωB97M-V_eV": {"adiabatic ionisation energy": 14.21}, "notes": ["No form of CO⁻ was found that holds its electron and lies less than 1 eV above CO, in ωB97X-D3(BJ) and without zero-point energy."]}], "thresholds": [{"bond dissociation energy at 0 K": "FeF2(CO)2 → FeF2(CO) + CO", "eV": {"ωB97M-V": 0.44, "PBE0-D3(BJ)": 0.54, "r²SCAN-D4": 0.72, "B2GP-PLYP-D3(BJ)": 0.46, "CCSD(T)": 0.5}, "agreement": "They agree on its sign, and span 0.28 eV (64% of ωB97M-V's).", "of_which_eV": {"zero-point": -0.05, "spin–orbit": 0.0}}, {"dissociative ionisation": "e⁻ + FeF2(CO)2 → FeF2(CO)⁺ + CO + 2 e⁻", "eV": {"ωB97M-V": 10.41, "PBE0-D3(BJ)": 10.32, "r²SCAN-D4": 10.26, "B2GP-PLYP-D3(BJ)": 10.37, "CCSD(T)": 10.19}, "agreement": "They agree on its sign, and span 0.22 eV (2% of ωB97M-V's).", "of_which_eV": {"zero-point": -0.02, "spin–orbit": 0.0}, "dissociation_energy_of_FeF2(CO)2⁺_into_these_in_ωB97M-V_eV": 1.16}, {"dissociative ionisation": "e⁻ + FeF2(CO)2 → FeF2(CO) + CO⁺ + 2 e⁻", "eV": {"ωB97M-V": 14.65, "PBE0-D3(BJ)": 14.51, "r²SCAN-D4": 14.56, "B2GP-PLYP-D3(BJ)": 14.48, "CCSD(T)": 14.5}, "agreement": "They agree on its sign, and span 0.17 eV (1% of ωB97M-V's).", "of_which_eV": {"zero-point": -0.05, "spin–orbit": 0.0}, "dissociation_energy_of_FeF2(CO)2⁺_into_these_in_ωB97M-V_eV": 5.4}, {"dissociative attachment": "e⁻ + FeF2(CO)2 → FeF2(CO)⁻ + CO", "eV": {"ωB97M-V": -1.05, "PBE0-D3(BJ)": -1.22, "r²SCAN-D4": -1.44, "B2GP-PLYP-D3(BJ)": -0.82, "CCSD(T)": -1.14}, "agreement": "They agree on its sign, and span 0.62 eV (59% of ωB97M-V's).", "of_which_eV": {"zero-point": -0.06, "spin–orbit": 0.0}, "dissociation_energy_of_FeF2(CO)2⁻_into_these_in_ωB97M-V_eV": 0.59}, {"ion pair": "e⁻ + FeF2(CO)2 → FeF2(CO)⁻ + CO⁺ + e⁻", "eV": {"ωB97M-V": 13.16, "PBE0-D3(BJ)": 12.75, "r²SCAN-D4": 12.39, "B2GP-PLYP-D3(BJ)": 13.2, "CCSD(T)": 12.86}, "agreement": "They agree on its sign, and span 0.81 eV (6% of ωB97M-V's).", "of_which_eV": {"zero-point": -0.05, "spin–orbit": 0.0}}]}], "notes": ["In ωB97M-V the lowest dissociative ionisation here is e⁻ + FeF2(CO)2 → FeF2(CO)⁺ + CO + 2 e⁻, at 10.41 eV. It's the lowest in the other methods too.", "In ωB97M-V the lowest dissociative attachment here is e⁻ + FeF2(CO)2 → FeF2(CO)⁻ + CO, at -1.05 eV. It's the lowest in the other methods too."]}, "structures": [{"species": "FeF2(CO)2", "spin": "quintet", "⟨S²⟩_in_ωB97M-V": 6.03, "spins_relaxed": ["singlet", "triplet", "quintet"], "starts_relaxed": {"by the learned potential": 30, "by DFT": 17}, "in_ωB97X-D3(BJ)": {"parts": [{"part": "Fe", "count": 1, "Hirshfeld_charge_e": 0.38, "Hirshfeld_spin": 3.6}, {"part": "F", "count": 2, "distances_Å": {"Fe–F": 1.805}, "Hirshfeld_charge_e": -0.35, "Hirshfeld_spin": 0.16}, {"part": "CO", "count": 2, "distances_Å": {"Fe–C": 2.18}, "Hirshfeld_charge_e": 0.16, "Hirshfeld_spin": 0.03}], "angles_degrees": {"C–Fe–C": [100], "C–Fe–F": [99, 100, 101], "F–Fe–F": [148]}, "zero_point_energy_eV": 0.472, "harmonic_wavenumbers_cm⁻¹": "40 48 53 106 120 201 206 226 263 276 290 571 667 2271 2282", "atoms_Å": "Fe 0.000 0.000 0.000; F 0.320 -1.690 0.548; F -0.082 1.179 -1.365; C 1.265 1.137 1.365; O 1.984 1.713 2.002; C -1.946 0.323 0.929; O -2.982 0.429 1.344"}}, {"species": "FeF2(CO)2⁺", "spin": "sextet", "⟨S²⟩_in_ωB97M-V": 8.76, "spins_relaxed": ["doublet", "quartet", "sextet"], "electronic_energies_of_other_low_spins_over_this_one_eV": {"quartet": {"ωB97M-V": 0.1, "PBE0-D3(BJ)": 0.04, "r²SCAN-D4": -0.17, "B2GP-PLYP-D3(BJ)": 0.24}}, "starts_relaxed": {"by the learned potential": 44, "by DFT": 17}, "in_ωB97X-D3(BJ)": {"parts": [{"part": "Fe", "count": 1, "Hirshfeld_charge_e": 0.75, "Hirshfeld_spin": 4.15}, {"part": "F", "count": 2, "distances_Å": {"Fe–F": 1.723}, "Hirshfeld_charge_e": -0.19, "Hirshfeld_spin": 0.34}, {"part": "CO", "count": 2, "distances_Å": {"Fe–C": 2.235}, "Hirshfeld_charge_e": 0.31, "Hirshfeld_spin": 0.08}], "angles_degrees": {"C–Fe–C": [110], "C–Fe–F": [105], "F–Fe–F": [126]}, "zero_point_energy_eV": 0.516, "harmonic_wavenumbers_cm⁻¹": "38 61 64 98 136 243 254 279 280 287 292 730 805 2375 2376", "atoms_Å": "Fe 0.000 0.000 0.000; F 0.418 -1.661 0.192; F -0.005 0.887 -1.477; C 1.399 1.107 1.347; O 2.137 1.641 1.983; C -2.089 0.168 0.777; O -3.145 0.219 1.119"}}, {"species": "FeF2(CO)2⁻", "spin": "quartet", "⟨S²⟩_in_ωB97M-V": 4.15, "spins_relaxed": ["doublet", "quartet", "sextet"], "electronic_energies_of_other_low_spins_over_this_one_eV": {"doublet": {"ωB97M-V": 0.35, "PBE0-D3(BJ)": 0.39, "r²SCAN-D4": -0.08, "B2GP-PLYP-D3(BJ)": 0.34}}, "starts_relaxed": {"by the learned potential": 60, "by DFT": 19}, "in_ωB97X-D3(BJ)": {"parts": [{"part": "Fe", "count": 1, "Hirshfeld_charge_e": 0.15, "Hirshfeld_spin": 3.18}, {"part": "F", "count": 2, "distances_Å": {"Fe–F": 1.889}, "Hirshfeld_charge_e": -0.43, "Hirshfeld_spin": 0.11}, {"part": "CO", "count": 2, "distances_Å": {"Fe–C": 1.922}, "Hirshfeld_charge_e": -0.14, "Hirshfeld_spin": -0.2}], "angles_degrees": {"C–Fe–C": [83], "C–Fe–F": [114], "F–Fe–F": [116]}, "zero_point_energy_eV": 0.468, "harmonic_wavenumbers_cm⁻¹": "63 70 80 110 145 254 295 337 345 374 501 503 518 1867 2083", "atoms_Å": "Fe 0.000 0.000 0.000; F 0.735 -1.740 0.036; F 0.279 0.972 -1.596; C 0.352 1.018 1.592; O 0.436 1.621 2.568; C -1.808 0.084 0.645; O -2.844 0.202 1.130"}}], "notes_on_the_results": {"doubts": ["CCSD(T) is unsure, since its triples move it by 0.70 eV for e⁻ + FeF2(CO)2 → FeF(CO)2⁻ + F.", "The methods disagree on the spin of FeF2(CO)2⁺: the quartet is lower in r²SCAN-D4, by up to 0.17 eV. The relaxed FeF2(CO)2⁺ is taken as the sextet in every method.", "The methods disagree on the spin of FeF2(CO)2⁻: the doublet is lower in r²SCAN-D4, by up to 0.08 eV. The relaxed FeF2(CO)2⁻ is taken as the quartet in every method.", "In ωB97M-V, FeF2(CO)2⁻ is a mixture of spins (⟨S²⟩ is 4.15, against 3.75 for a pure quartet), and no energy is corrected for that.", "The methods disagree on the spin of FeF(CO)2: the doublet is lower in r²SCAN-D4 and B2GP-PLYP-D3(BJ), by up to 0.37 eV. The relaxed FeF(CO)2 is taken as the quartet in every method.", "In the reference determinant of CCSD(T), FeF(CO)2 is a mixture of spins (⟨S²⟩ is 4.07, against 3.75 for a pure quartet), which makes CCSD(T) and B2GP-PLYP-D3(BJ) less sure.", "In ωB97M-V, FeF(CO)2⁻ is a mixture of spins (⟨S²⟩ is 2.55, against 2.00 for a pure triplet), and no energy is corrected for that.", "In ωB97M-V, FeF2(CO)⁻ is a mixture of spins (⟨S²⟩ is 4.11, against 3.75 for a pure quartet), and no energy is corrected for that.", "In ωB97M-V, FeF2(CO)2⁻ at the neutral's structure is a mixture of spins (⟨S²⟩ is 4.21, against 3.75 for a pure quartet), and no energy is corrected for that."]}, "run_times": ["search over shapes, conformers and spins, with the learned potential OrbMol-v2, 3 runs (5 to 7 atoms): 28 to 30 s each on 4 vCPUs (AMD EPYC).", "ωB97X-D3(BJ) relaxations of a neutral species, with its vibrations, and its single points in four functionals and with spin–orbit coupling, and its ions at that structure, its Hartree–Fock orbitals and its dipole in small fields, in PySCF (7 atoms): 1,201 s on 8 vCPUs (AMD EPYC).", "CCSD(T) in a quadruple-zeta basis, in PySCF, 6 runs (7 atoms): 1,619 to 3,965 s each on 32 vCPUs (AMD EPYC, Intel Xeon).", "search over the ions' shapes, conformers and spins, with the learned potential OrbMol-v2, 3 runs (5 to 7 atoms): 37 to 47 s each on 4 vCPUs (AMD EPYC).", "ωB97X-D3(BJ) relaxations of a cation, with its vibrations, and its single points in four functionals and with spin–orbit coupling, in PySCF (7 atoms): 1,723 s on 8 vCPUs (AMD EPYC).", "ωB97X-D3(BJ) relaxations of an anion, with its vibrations, and its single points in four functionals and with spin–orbit coupling, in PySCF (7 atoms): 3,383 s on 8 vCPUs (AMD EPYC).", "ωB97X-D3(BJ) relaxations of a neutral species, with its vibrations, and its single points in four functionals and with spin–orbit coupling, and its ions at that structure, its Hartree–Fock orbitals and its dipole in small fields, in PySCF, 4 runs (1 to 6 atoms): 14 to 1,704 s each on 4 vCPUs (AMD EPYC).", "CCSD(T) in a quadruple-zeta basis, in PySCF, 12 runs (5 to 6 atoms): 648 to 1,657 s each on 16 vCPUs (AMD EPYC, Intel Xeon).", "ωB97X-D3(BJ) relaxations of a cation, with its vibrations, and its single points in four functionals and with spin–orbit coupling, in PySCF, 4 runs (1 to 6 atoms): 10 to 1,126 s each on 4 vCPUs (AMD EPYC).", "ωB97X-D3(BJ) relaxations of an anion, with its vibrations, and its single points in four functionals and with spin–orbit coupling, in PySCF, 3 runs (1 to 6 atoms): 13 to 2,799 s each on 4 vCPUs (AMD EPYC).", "CCSD(T) in a quadruple-zeta basis, in PySCF, 5 runs (1 to 2 atoms): 7 to 11 s each on 4 vCPUs (AMD EPYC).", "ωB97X-D3(BJ) relaxations of a neutral species, with a single point in ωB97M-V, in PySCF (5 atoms): 87 s on 4 vCPUs (AMD EPYC).", "ωB97X-D3(BJ) relaxations of an anion, in PySCF (2 atoms): 14 s on 4 vCPUs (AMD EPYC)."]}